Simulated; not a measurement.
{"formula": "Rb3Bi2As", "space_group": "C2/c", "property": "relaxed structure and formation energy", "method": {"name": "r²SCAN+rVV10", "program": "our DFT code"}, "notes": ["A learned potential took the relaxation's first steps, and DFT finished it. No distortion of lower symmetry was looked for, except any that an order of spins or orbitals brings, so the crystal may be unstable against one.", "The values with spin–orbit coupling rest on a further run, with no atom moved. All the others leave it out. In our tests on six compounds, our DFT code and VASP differed by 0.01 eV per atom on average in the coupling's effect on the formation energy.", "The hull is built from a list of measured and predicted phases of these elements, in the same method. Most of those were relaxed by a learned potential and then loosely by DFT, which in a few left the potential's cell as it was.", "Without spin–orbit coupling, which lowers free atoms of Tl, Pb, Bi and Po, the cohesive energy is too high.", "The states at the Fermi level are averaged over about 0.1 eV.", "A label such as Rb1 counts that element's sites, in the structure's order.", "The formation energy is relative to bcc Rb, rhombohedral Bi and grey As.", "Our list of phases has no other structure of this formula, so none was compared."], "structure": {"cell": {"a": 10.77, "b": 12.632, "c": 7.34, "beta": 96.5}, "sites": [["Rb", "4e", 0, 0.1084, 0.25], ["Rb", "8f", 0.1743, 0.3828, 0.0893], ["Bi", "8f", 0.1542, 0.3178, 0.5896], ["As", "4e", 0, 0.8216, 0.25]], "relaxed_in": "r²SCAN+rVV10", "before_relaxation": {"source": "a calculated one from the Alexandria database", "space_group": "C2/c", "cell": {"a": 11.062, "b": 12.998, "c": 7.47, "beta": 97.87}, "sites": [["Rb", "4e", 0, 0.1074, 0.25], ["Rb", "8f", 0.1729, 0.3847, 0.0879], ["Bi", "8f", 0.1541, 0.3132, 0.5897], ["As", "4e", 0, 0.8195, 0.25]]}}, "values": {"formation_energy_eV_per_atom": -0.464, "energy_above_hull_meV_per_atom": 50, "cohesive_energy_eV_per_atom": 2.24, "band_gap_eV": 0.0, "states_at_fermi_level_per_eV_per_atom": 0.37, "unenhanced_sommerfeld_coefficient_mJ_per_K2_per_mol_of_atoms": 0.87, "density_g_per_cm3": 5.02, "volume_Å3_per_atom": 41.34, "magnetic_order": "none", "formation_energy_with_spin_orbit_eV_per_atom": -0.475, "band_gap_with_spin_orbit_eV": 0.0, "states_at_fermi_level_with_spin_orbit_per_eV_per_atom": 0.37, "dimensions_of_bonding": 3, "is_polar": false, "nearest_neighbours_Å": {"Bi–As": 2.77, "Rb–As": 3.62}, "neighbours": {"Rb1": "3 As (1 at 3.62 and 2 at 3.78 Å) [RbAs₃, flat, with angles of 104 and 153°]", "Rb2": "2 As at 3.65 and 3.92 Å and 5 Bi (1 at 3.72, 1 at 3.74 and 3 at 3.79 Å)", "Bi": "1 As at 2.77 Å and 1 Bi at 3.09 Å (As–Bi–Bi 107°)", "As": "2 Bi at 2.77 Å (101° apart) and 7 Rb at 3.62 to 3.92 Å"}, "lowest_mixture_of_other_formulas": [{"formula": "RbBi", "space_group": "P2_1/c", "share_of_atoms": 0.667, "formation_energy_eV_per_atom": -0.483, "structure_is_from": "the Materials Project"}, {"formula": "RbAs", "space_group": "P2_12_12_1", "share_of_atoms": 0.333, "formation_energy_eV_per_atom": -0.577, "structure_is_from": "the Materials Project"}], "energy_above_that_mixture_meV_per_atom": 50}, "notes_on_the_results": {"notes": ["No moments survive from a start with parallel spins."], "on_the_method": {"known_error": "On compounds with a large volume per atom in our tests, it missed measured formation enthalpies by 0.06 eV per atom and volumes by 1.7% on average. Its competing phases and elements may have used any of our builds. Put on one zero, their energies agreed within 0.13 meV per atom in nine of ten, but about one magnetic run in fifty ended in another state."}}, "run_times": {"relaxation_and_ground_state": ["The learned potential PET-MAD, first guess at the structure, which DFT may not use (12 atoms): 11 s on 4 vCPUs (AMD EPYC).", "Our DFT code, r²SCAN+rVV10 single point (12 atoms, 24 k-points, spin-polarised): 14 s on 4 vCPUs (AMD EPYC).", "Our DFT code, r²SCAN+rVV10 single point, 2 runs (12 atoms, 75 k-points, light settings): 4 s and 9 s (spin-polarised) on 16 vCPUs (AMD EPYC).", "Our DFT code, r²SCAN+rVV10 relaxation, 2 runs (12 atoms): 14 s (200 k-points, 5 steps) and 21 s (75 k-points, 6 steps) on 16 vCPUs.", "Our DFT code, r²SCAN+rVV10 single point with band energies (12 atoms, 96 k-points, bands at 152 k-points): 10 s on 16 vCPUs (AMD EPYC).", "Our DFT code, r²SCAN+rVV10 single point with density of states (12 atoms, 48 k-points, 384-point k-mesh for the density of states): 9 s on 16 vCPUs (AMD EPYC).", "Our DFT code, r²SCAN+rVV10+SOC single point with density of states (12 atoms, 48 k-points, 384-point k-mesh for the density of states): 1.7 min on 16 vCPUs (Intel Xeon).", "Together these used 46 vCPU-minutes."]}}